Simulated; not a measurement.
{"formula": "BaSr2RhO6", "space_group": "P2_1/c", "property": "altermagnetism and spin splitting", "method": {"name": "r²SCAN", "program": "dft", "known_error": "Its classing of a given order agreed with a second analysis for all 137 antiferromagnets in our tests, so it is as sure as the calculated order and structure."}, "notes": ["In the calculated order, spins are opposed in all of the Rh–Rh pairs at 5.81 Å and in none at 6.00 Å. The real crystal's pattern can be another.", "The remaining notes are on the crystal's structure and ground state.", "r²SCAN can choose the wrong magnetic order, or give one to a crystal that really has none."], "caution": "The crystal's structure or ground state is in some doubt; see the notes after the results.", "structure": {"cell": {"a": 5.813, "b": 6.309, "c": 10.204, "beta": 123.99}, "sites": [["Ba", "2a", 0, 0, 0], ["Sr", "4e", 0.2199, 0.0489, 0.7343], ["Rh", "2d", 0.5, 0, 0.5], ["O", "4e", 0.1902, 0.1603, 0.4662], ["O", "4e", 0.2598, 0.7493, 0.9113], ["O", "4e", 0.4069, 0.0808, 0.2926]], "relaxed_in": "r²SCAN", "starting_structure": "a calculated one from the Alexandria database"}, "values": {"is_altermagnet": false, "largest_spin_moment_within_a_sphere_μB": 1.3, "best_other_order_less_best_altermagnet_meV_per_magnetic_atom": -4.3}, "ground_state": {"method": "r²SCAN", "program": "dft", "energy_above_hull_meV_per_atom": 92, "magnetic_order": "antiferromagnetic"}, "notes_on_the_results": {"notes": ["It isn't an altermagnet, since a translation takes one spin's atoms to the other's, which makes the two spins' bands the same at every k-point. Of the orders that were searched, the best altermagnet lies 4.3 meV per Rh higher. That compares the best order of each sort on the structure and k-points of the search's rougher runs, and so leaves out what each gains by relaxing.", "The remaining notes are on the crystal's structure and ground state.", "Without a U, the gap in r²SCAN of a compound with moments on an open d shell can be several times too narrow.", "The ground state leaves out spin–orbit coupling, which is strong on Rh, and can change or remove the moments, and with them the order and any gap."]}}